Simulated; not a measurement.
{"formula": "Sc4NS", "space_group": "C2/m", "property": "relaxed structure and formation energy", "method": {"name": "r²SCAN", "program": "dft", "known_error": "On compounds other than oxides and halides in our tests, it missed measured formation enthalpies by 0.06 eV per atom and volumes by 1.6% on average. Its competing phases and elements may have used any of our builds. Put on one zero, their energies agreed within 0.13 meV per atom in nine of ten, but about one magnetic run in fifty ended in another state."}, "notes": ["A learned potential took the relaxation's first steps, and DFT finished it. No distortion of lower symmetry was looked for, except any that an order of spins or orbitals brings, so the crystal may be unstable against one.", "The hull is built from a list of measured and predicted phases of these elements, in the same method. Most of those were relaxed by a learned potential and then loosely by DFT, which in a few left the potential's cell as it was.", "In our tests the cohesive energies of 22 transition metals missed by 0.4 eV per atom on average, and a compound carries its elements' errors in proportion.", "The states at the Fermi level are averaged over about 0.1 eV.", "A label such as Sc1 counts that element's sites, in the structure's order.", "The formation energy is relative to hcp Sc (ferromagnetic in r²SCAN, unlike the real metal; the moments lower that metal by about 40 meV per Sc atom), N₂ molecules and orthorhombic S₈.", "Our list of phases has no other structure of this formula, so none was compared."], "caution": "Some of these results are doubtful; see the notes after them.", "values": {"formation_energy_eV_per_atom": -1.357, "energy_above_hull_meV_per_atom": 85, "cohesive_energy_eV_per_atom": 5.33, "band_gap_eV": 0.0, "states_at_fermi_level_per_eV_per_atom": 0.35, "unenhanced_sommerfeld_coefficient_mJ_per_K2_per_mol_of_atoms": 0.83, "density_g_per_cm3": 3.39, "volume_Å3_per_atom": 18.42, "magnetic_order": "antiferromagnetic", "kind_of_order_is_decided_in_this_method": true, "net_moment_μB_per_formula_unit": 0.0, "dimensions_of_bonding": 3, "is_polar": false, "nearest_neighbours_Å": {"Sc–N": 2.23, "Sc–S": 2.5}, "neighbours": {"Sc1": "1 N at 2.23 Å, 2 S at 2.50 Å and 10 Sc at 3.12 to 3.67 Å", "Sc2": "2 N at 2.27 Å (96° apart), 1 S at 2.51 Å and 10 Sc at 3.03 to 3.44 Å", "N": "6 Sc (2 at 2.23 and 4 at 2.27 Å) [NSc₆ octahedron, angles 84 to 96°]", "S": "6 Sc (4 at 2.50 and 2 at 2.51 Å) [SSc₆ octahedron, angles 81 to 99°]"}, "lowest_mixture_of_other_formulas": [{"formula": "Sc6N5", "space_group": "C2/m", "share_of_atoms": 0.367, "formation_energy_eV_per_atom": -2.002, "structure_is_from": "Alexandria"}, {"formula": "ScS", "space_group": "P6_3/mmc", "share_of_atoms": 0.333, "formation_energy_eV_per_atom": -2.123, "structure_is_by_analogy": true}, {"formula": "Sc", "share_of_atoms": 0.3}], "energy_above_that_mixture_meV_per_atom": 85}, "structure": {"cell": {"a": 11.021, "b": 3.383, "c": 6.027, "beta": 100.27}, "sites": [["Sc", "4i", 0.125, 0, 0.3353], ["Sc", "4i", 0.384, 0, 0.1019], ["N", "2a", 0, 0, 0], ["S", "2d", 0, 0.5, 0.5]], "relaxed_in": "r²SCAN", "before_relaxation": {"source": "a calculated one from the Alexandria database", "space_group": "C2/m", "cell": {"a": 10.983, "b": 3.395, "c": 6.063, "beta": 100.23}, "sites": [["Sc", "4i", 0.1248, 0, 0.3334], ["Sc", "4i", 0.3841, 0, 0.1024], ["N", "2a", 0, 0, 0], ["S", "2d", 0, 0.5, 0.5]]}}, "notes_on_the_results": {"notes": ["Through its 1 N and 2 S, Sc1 shares edges with 3 Sc, and corners with 9 Sc (Sc–N/S–Sc 85 to 180°). Through its 2 N and 1 S, Sc2 shares edges with 3 Sc, and corners with 9 Sc (Sc–N/S–Sc 88 to 180°).", "Only some starts reach its moments, and DFT often gives such a metal moments that the real one lacks, so this one's may not be real."]}, "run_times": {"relaxation_and_ground_state": ["The learned potential PET-MAD, first guess at the structure, which DFT may not use (6 atoms): 11 s on 4 vCPUs (AMD EPYC).", "r²SCAN single point, 10 runs (6 atoms): from 8 s (324 k-points, light settings) to 34 s (324 k-points, spin-polarised, light settings) on 4 vCPUs, summing to 3.3 min.", "r²SCAN single point, 3 runs (spin-polarised): from 10 s (12 atoms, 162 k-points, light settings) to 30 s (6 atoms, 864 k-points) on 16 vCPUs (AMD EPYC), summing to 52 s.", "r²SCAN relaxation, 2 runs (6 atoms, 432 k-points, 5 steps): 10 s and 28 s (spin-polarised) on 16 vCPUs (AMD EPYC).", "r²SCAN single point with band energies (6 atoms, 864 k-points, bands at 551 k-points, spin-polarised): 41 s on 16 vCPUs (AMD EPYC).", "Together these used 49 vCPU-minutes."]}}